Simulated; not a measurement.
{"formula": "Au2(SeO3)2(SeO4)", "space_group": "Cmc2_1", "property": "point defect", "of": {"defect": "Cd on Au's site"}, "method": {"name": "HSE06 supercell at one k-point, with the atoms held where r²SCAN+rVV10 left them after a search in PBEsol, and corrected for its size", "program": "VASP 6.6.1, with our DFT code for the band gap and the permittivities, and pydefect 0.10.1 for the correction", "known_error": "Twenty donors' levels were 0.13 eV from measured ones on average, but the eight deeper than 0.1 eV were 0.3 off and the worst 1.2."}, "notes": ["Charges from +1 to −1 were calculated, in a supercell of 90 atoms whose images lie 10.4 Å apart. There, at one mean-value k-point, away from Γ, VASP relaxed eleven defect structures with PBEsol, and then, with r²SCAN+rVV10, the best at each charge that the defect held. A relaxation stops, often at its first step in the second functional, once it is predicted to gain under 4 meV more in the first or 8 meV in the second, and that gain is counted. One that runs out of steps may have up to 50 meV left. The size correction (after Kumagai and Oba) uses a static permittivity of 4.3 to 8.4 by axis.", "Only the nearest neighbours are listed, so longer bonds may be left out.", "The remaining notes are on the crystal's structure and ground state.", "In our tests on compounds of Rh, Ir, Pd, Pt or Au with oxygen or a halogen, the gap in r²SCAN+rVV10 was typically 30 to 50% narrower than HSE06's, which may itself be too wide."], "caution": "Some of these results are doubtful; see the notes after them.", "values": {"host_band_gap_eV": 2.67, "stable_charges": [0, -1], "transition_levels": [{"charges": "0/-1", "above_valence_band_eV": 1.01, "below_conduction_band_eV": 1.66}]}, "structure": {"cell": {"a": 16.738, "b": 6.293, "c": 8.269}, "sites": [["Au", "8b", 0.1597, 0.0324, 0], ["Se", "4a", 0, 0.1351, 0.6558], ["Se", "8b", 0.1605, 0.4587, 0.3785], ["O", "4a", 0, 0.2349, 0.476], ["O", "4a", 0, 0.2897, 0.8111], ["O", "8b", 0.0793, 0.0362, 0.1783], ["O", "8b", 0.1533, 0.3461, 0.0219], ["O", "8b", 0.1698, 0.2776, 0.535], ["O", "8b", 0.2402, 0.0287, 0.8212]], "relaxed_in": "r²SCAN+rVV10", "starting_structure": "a measured one from the Crystallography Open Database"}, "ground_state": {"method": "r²SCAN+rVV10", "program": "our DFT code", "energy_above_hull_meV_per_atom": 8, "magnetic_order": "none"}, "notes_on_the_results": {"notes": ["VASP then ran HSE06 on three of the defect's structures and on the perfect cell, with the atoms held. Those are the states that were stable in r²SCAN or might become so, and the hybrid hasn't tested any other charge. The valence-band top is the perfect cell's highest level, moved by r²SCAN's step from its k-point to the true top, and the gap of 2.7 eV is HSE06's by our DFT code. These values leave out spin–orbit coupling, which widens the ground state's gap by 0.08 eV.", "As the Fermi level rises through the gap, the defect's charge goes from 0 to −1. (0/−1) lies 1.01 eV above the valence-band top and 1.66 eV below the conduction-band bottom. No positive state was found to be stable in the gap.", "Counting from the valence-band top, the study from r²SCAN+rVV10's energies, in the same gap, has (0/−1) at 1.21 eV.", "At a charge of 0, with one unpaired electron and 85% of the atoms' spin on two O, it has 5 O at 2.11 to 2.41 Å, where Au had 4 O at 1.99 Å, and lies 0.6 Å off the site. At a charge of −1, it has 6 O at 2.14 to 2.56 Å, where Au had 4 O at 1.99 Å, and lies 0.6 Å off the site.", "At a charge of 0, HSE06 leaves a force of 0.7 eV/Å, net of any in the perfect cell, on an atom, so that state might gain up to some tenths of an eV by relaxing.", "HSE06 often makes so wide a gap too narrow, by a few tenths of an eV or, in the widest, by over 2 eV, so levels may lie further from one edge or both than is given, and one just inside the true gap may be missed."]}, "run_times": {"this_property": ["Our DFT code, r²SCAN single point (30 atoms, 24 k-points): 29 s on 4 vCPUs (AMD EPYC).", "Our DFT code, r²SCAN single point (30 atoms, 96 k-points): 18 s on 16 vCPUs (AMD EPYC).", "Our DFT code, r²SCAN single point with band energies (30 atoms, 24 k-points, bands at 49 k-points): 26 s on 16 vCPUs (AMD EPYC).", "Our DFT code, r²SCAN single point with band energies, 2 runs (30 atoms): 30 s (24 k-points, bands at 8 k-points) and 31 s (48 k-points, bands at 4 k-points) on 4 vCPUs.", "Our DFT code, HSE06 single point (30 atoms, 48 k-points): 2.3 min on 32 vCPUs (AMD EPYC).", "Our DFT code, r²SCAN DFPT Γ-point phonons, permittivity and Born charges with their ground state (30 atoms, 48 k-points, further k-points of its own for the field's response): 12 s on one H100 GPU.", "pydefect, finite-size charge corrections, 20 runs: 2 to 4 s each on 4 vCPUs, summing to 47 s.", "Its runs, timed or not, include those on the perfect crystal, and the semilocal search for the defect's structures."]}}